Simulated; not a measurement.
{"material": "amorphous In₇₉Zn₁₁Zr₁₀ oxide", "nominal_atomic_percent": {"In": 31.66, "O": 59.92, "Zn": 4.41, "Zr": 4.01}, "how_its_cells_were_made": "The learned potential PET-MAD-S 1.6 cooled 6 melts of about 101 atoms (starting temperature 3100 to 3500 K) at 69 to 700 K/ps, with its pressure corrected to DFT's, to 45% of their starting temperature, and then to 300 K in a few ps. VASP, in r²SCAN+rVV10 without spin, then relaxed each glass's atoms and volume at 0 K. Springs kept the hot anions from pairing. So fast a quench leaves more disorder than a real glass has, and the composition may really crystallise or unmix.", "cell": "Number 4 of 6. One cell's values scatter about the glass's.", "atoms_in_the_cell": {"In": 32, "O": 61, "Zn": 5, "Zr": 4}, "structure": {"method": "A learned potential's quench, last relaxed in r²SCAN+rVV10 by our DFT code.", "cubic_cell_side_angstrom": 11.055, "positions_angstrom": {"In": [[10.31, 0.68, 9.34], [7.87, 1.35, 6.24], [2.83, 3.0, 3.26], [4.29, 8.45, 2.54], [3.07, 5.75, 5.2], [0.33, 7.02, 6.45], [7.97, 1.52, 0.25], [2.18, 0.09, 2.11], [9.65, 9.66, 1.17], [5.21, 10.07, 7.58], [4.78, 0.21, 4.75], [2.69, 2.35, 6.66], [5.7, 7.75, 5.51], [8.49, 9.02, 4.98], [6.49, 7.75, 10.64], [10.08, 1.07, 3.23], [6.97, 2.8, 3.25], [2.05, 8.66, 10.4], [1.17, 3.16, 0.17], [4.85, 10.45, 10.84], [5.67, 5.12, 7.59], [5.23, 5.31, 2.69], [10.87, 3.3, 5.32], [8.27, 7.01, 2.25], [0.64, 8.72, 3.69], [4.45, 2.63, 0.32], [2.34, 0.37, 9.21], [10.97, 6.27, 10.6], [10.89, 0.07, 6.3], [2.39, 5.01, 8.83], [8.27, 5.59, 5.09], [8.62, 6.8, 7.95]], "O": [[6.28, 3.03, 10.18], [3.16, 0.96, 3.77], [0.71, 10.08, 9.51], [4.48, 6.45, 6.57], [4.26, 1.18, 9.71], [5.08, 3.2, 2.25], [9.14, 2.45, 9.72], [2.4, 9.11, 2.7], [6.64, 4.66, 4.1], [9.41, 5.63, 3.35], [1.79, 0.48, 7.13], [6.85, 9.28, 6.41], [9.42, 7.45, 6.0], [8.31, 8.16, 9.46], [7.32, 7.49, 4.11], [0.52, 5.02, 1.2], [7.1, 6.29, 6.68], [2.02, 6.69, 10.12], [6.04, 0.71, 0.85], [10.58, 2.31, 1.37], [1.25, 6.79, 4.39], [9.75, 4.75, 6.43], [4.5, 1.07, 6.82], [6.55, 1.32, 4.63], [10.95, 8.27, 0.22], [8.49, 0.37, 2.06], [9.72, 1.93, 7.0], [4.56, 6.96, 3.9], [1.94, 5.94, 7.0], [3.03, 3.94, 10.56], [3.27, 3.63, 5.19], [8.67, 4.96, 9.02], [4.18, 9.47, 5.8], [5.52, 9.9, 3.33], [4.06, 3.69, 7.99], [7.65, 8.74, 1.19], [3.14, 5.08, 2.91], [0.2, 10.57, 2.37], [6.79, 3.27, 7.16], [2.79, 10.45, 0.19], [0.38, 4.47, 9.57], [9.11, 10.98, 5.04], [0.93, 3.35, 7.15], [0.93, 1.82, 9.63], [4.69, 8.43, 0.53], [0.78, 9.17, 5.81], [6.87, 0.58, 7.99], [6.56, 6.03, 1.17], [9.69, 8.55, 3.11], [3.3, 9.59, 8.56], [0.66, 3.83, 3.5], [2.57, 2.04, 1.37], [6.19, 5.9, 9.56], [10.67, 7.08, 8.5], [6.03, 9.49, 9.43], [9.65, 10.32, 7.88], [8.88, 10.79, 10.53], [9.09, 2.89, 3.85], [0.45, 1.36, 4.75], [9.12, 5.63, 0.59], [7.93, 3.37, 1.34]], "Zn": [[7.87, 10.04, 8.83], [2.46, 9.65, 6.7], [6.87, 10.41, 2.16], [1.26, 5.63, 2.85], [10.3, 8.84, 9.2]], "Zr": [[9.89, 4.09, 2.09], [10.09, 3.63, 8.27], [7.48, 4.71, 10.66], [5.59, 2.19, 8.3]]}}, "density": {"method": "The volume that VASP's r²SCAN+rVV10 gave after the learned potential's quench.", "known_error": "It was 4% from the measured density (root mean square) in 45 oxide glasses and dense films.", "g_per_cm3": 6.57}, "thermal_conductivity": {"method": "Calculated by the harmonic theory of Allen and Feldman, in r²SCAN+rVV10 without spin, by our plane-wave PAW DFT code. That relaxed the cell's atoms again at its volume, to 0.003 eV/Å, and found its force constants by perturbation theory, at 500 eV and Γ. They were interpolated to 4×4×4 wavevectors, with the long-ranged forces of the Born charges. A mode's diffusivity sums its couplings to the others by the heat flux, and we gave that sum's delta function a Gaussian's standard deviation of 0.96 meV, which is four spacings of the lower half of the modes. The modes have Bose–Einstein statistics, and the structure is frozen at every temperature. Anharmonicity, the long free paths of sound waves, any electrons' heat and a film's interfaces are left out.", "known_error": "It usually reads low, and it failed its check on films. For about 55 bulk oxide glasses at room temperature, it gave a median 0.8 of the measured value, and 0.65 to 1.1 for eight in ten. About a quarter of those were measured as diffusivities, which we multiplied by our own heat capacities. For 19 oxide and nitride films the median was 0.8 too, but that range was 0.5 to 1.6, and it predicted the changes between one laboratory's films no better than assuming none. In–Zn and In–Ga–Zn oxides read 0.45 to 0.75, and no oxide of Hf or Zr could be checked. Other temperatures are nearly unchecked, and the cold values can be much lower still, as Si₃N₄'s was at 100 K.", "at_300_k_w_per_m_k": 0.811, "along_x_y_and_z_at_300_k_w_per_m_k": [0.81, 0.838, 0.784], "by_temperature_w_per_m_k": {"100 K": 0.455, "150 K": 0.599, "200 K": 0.698, "250 K": 0.765, "300 K": 0.811, "400 K": 0.866, "500 K": 0.895, "600 K": 0.912}}, "dielectric_response": {"method": "Perturbation theory in r²SCAN+rVV10 by our DFT code, on a shifted 2×2×2 mesh, with the ions' part from the harmonic modes at Γ. One soft mode can dominate that part in a cell.", "known_error": "These weren't themselves checked against measurements. In 356 oxide cells both constants were a median 2% above those of a method in VASP, whose static constant erred by about 25% against measured oxides. That one was 1.6 to 1.8 times too high for five of nine films with much La or Zr, and only 0.4 to 0.6 of the four highest measured constants, those of Nb₂O₅, SrTa₂O₆, LaLuO₃ and a bismuth borate.", "electronic_dielectric_constant": 4.51, "static_dielectric_constant": 18.3, "mean_born_charges_e": {"In": 3.27, "O": -2.22, "Zn": 2.12, "Zr": 4.96}}, "notes_on_the_results": {"remarks": ["4 of the 6 melts showed Bragg peaks at first, and ended amorphous only when cooled again, faster."]}, "run_times": ["r²SCAN+rVV10 relaxation, perturbation theory with a field and Allen–Feldman sums in our DFT code (102 atoms): 666 s on 16 vCPUs (AMD EPYC)."]}